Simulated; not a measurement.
{"material": "amorphous SiO₂/largely crystalline HfO₂ with an oxide layer of 75% W and 25% Rb", "family": "dipole layers between amorphous silica and largely crystalline hafnia", "design": {"dopant": "W", "codopant": "Rb", "share": 25}, "added_cations_1e14_per_cm2": {"Rb": 1.81, "W": 5.44}, "method": "Learned potentials made this structure. NEP89 quenched the two films, and PET-MAD relaxed them, and then, with every mass set to 25 u, melted the middle of the stack at 5000 K, held it at 3200 K for 4.5 ps, cooled it to 1400 K in 9 ps and then to 100 K, and relaxed it. r²SCAN at 500 eV (PAW, Γ point, dipole correction) then relaxed it for up to 12 steps, towards 0.12 eV/Å. Atoms tagged 0 stayed where the potentials put them, and those tagged 2 moved as one body. The undoped stacks' and crystalline oxides' values were calculated beforehand in the DFT code, with the same PAW files. A threshold shift is the vacuum step of a blank, which is the same stack with a layer of HfO₂, less this stack's.", "check_against_measurements": "This method missed its check: for six elements, differences between mean shifts were 0.32 V off, where 0.25 was allowed and predicting no change gives 0.44. That supports a large change's direction, and not its size. The other quantities are unchecked. No measured shift was compared for Rb. No measured shift was compared for W.", "limits": "There is no silicon channel, gate metal or fixed charge, and the layer was put at the interface by hand. The potentials have no explicit long-range electrostatics. PET-MAD's energies favour large dipoles more than r²SCAN's do, so it probably exaggerates differences between layers. The slab's free faces can set its gap. The melt's height is fixed by an assumed volume for each oxide, which the added thickness mostly repeats.", "note": "This is one small glass. Its step scatters from glass to glass by 0.6 to 1.2 V, depending on the layer, so only the mean of many is a prediction. A state's shares are as the DFT code divides it among the atoms, and another division would give other shares.", "zero_of_the_shifts": "The blank only adds HfO₂ to HfO₂, which should shift nothing, yet its vacuum step lies 0.26 ± 0.05 V from that of the stack with no layer, for an unknown cause. So the zero of these shifts is unsure by about that much, and those from the blank were mostly more negative than the measured ones.", "threshold_shift_of_all_cells_V": {"mean": -0.943, "standard_error": 0.091, "cells": 125, "mean_from_the_stack_with_no_layer": -0.665}, "r2SCAN": {"vacuum_step_hafnia_less_silica_eV": -1.556, "slab_gap_eV": 2.309, "highest_filled_state_shares": {"O": 0.94, "Si": 0.05, "Hf": 0.0, "W": 0.0, "Rb": 0.01}, "lowest_empty_state_shares": {"O": 0.38, "Si": 0.01, "Hf": 0.03, "W": 0.59, "Rb": 0.0}, "threshold_shift_V": 0.53, "largest_force_left_eV_per_angstrom": 0.026, "dopants": {"Rb": {"effective_coordination_number": 6.63, "oxygen_bond_angstrom": 3.065, "share_of_its_oxygens_on_Si": 0.4, "share_of_its_oxygens_on_Hf": 0.27}, "W": {"effective_coordination_number": 4.19, "oxygen_bond_angstrom": 1.81, "share_of_its_oxygens_on_Si": 0.13, "share_of_its_oxygens_on_Hf": 0.35}}, "Si_O_Si_bridges": 46, "oxygens_on_one_Si": 4, "O_O_bonds": 0}, "structure_from_the_learned_potentials": {"cell_angstrom": [10.5, 10.5, 30.0], "elements": "O Si O Si O O O O O O Si O Si O O O O Si O Si O O O Si O O Si O O O O Si Si Si O O Si O Si O O O O O O O Si Si Si O Si O Si Si O Si O O O O Si O Si Si O O O O O O Si O O Hf O O O O O O O Hf O O Hf O O Hf Hf Hf Hf O O O O O Hf O O O O O Hf O Hf Hf Hf O Hf O Hf Hf O O O Hf O Hf Hf O O O O Hf O O O O O O Hf O O Hf O O Hf O O Hf Hf O O O W O O O O O W O O W W Rb O Rb O O O O O O W O O O O O W", "tags": "100011000101101101011011100110011111000111001110001001111000010000000100112112122211122211122211212112212121122112112112212212222112221121122211111111111111111111111111111", "positions_angstrom": [[1.478, 3.769, 9.542], [8.499, 0.38, 6.276], [6.005, 5.307, 7.868], [9.253, 5.872, 6.811], [6.993, 1.578, 12.016], [6.607, 3.592, 10.093], [2.183, 1.842, 8.057], [8.112, 10.235, 7.719], [0.698, 2.908, 6.136], [6.284, 8.862, 8.928], [9.8, 2.844, 6.983], [9.83, 2.48, 11.08], [1.053, 2.223, 9.107], [5.594, 0.103, 7.25], [5.823, 3.574, 12.872], [8.552, 10.134, 10.901], [1.512, 9.627, 7.725], [6.273, 8.134, 10.35], [10.091, 1.973, 8.32], [9.064, 6.832, 9.754], [4.212, 4.132, 9.394], [7.318, 10.379, 5.264], [6.567, 0.855, 9.684], [2.85, 4.394, 10.229], [6.225, 9.378, 11.451], [7.854, 5.862, 5.978], [1.434, 7.113, 5.962], [0.165, 10.257, 12.062], [2.838, 8.427, 9.675], [1.994, 0.681, 5.696], [9.397, 4.352, 7.35], [9.565, 9.06, 11.694], [0.411, 1.282, 11.621], [1.682, 3.586, 12.786], [9.482, 5.297, 10.238], [4.98, 7.224, 10.697], [5.011, 2.874, 6.061], [5.503, 6.865, 5.761], [4.252, 7.87, 5.768], [7.539, 7.102, 10.363], [3.02, 8.102, 12.261], [1.32, 1.18, 10.295], [9.069, 6.907, 8.074], [4.816, 9.271, 5.053], [9.976, 8.002, 10.434], [2.671, 5.985, 10.507], [6.88, 3.195, 11.668], [2.5, 8.381, 8.117], [2.096, 2.129, 6.452], [8.59, 2.023, 6.254], [3.355, 7.416, 10.825], [5.71, 4.23, 5.48], [5.738, 3.947, 8.744], [9.642, 4.116, 11.368], [4.654, 3.38, 15.517], [7.091, 0.227, 11.104], [2.89, 3.709, 11.71], [1.685, 7.072, 7.581], [0.053, 6.23, 5.843], [9.991, 10.393, 5.97], [1.025, 9.971, 6.195], [8.174, 4.077, 12.105], [6.66, 10.376, 8.431], [6.28, 5.552, 6.267], [3.852, 8.416, 7.235], [5.303, 1.534, 5.179], [3.381, 3.003, 6.027], [5.571, 2.79, 7.606], [1.128, 8.597, 5.367], [1.18, 2.026, 12.851], [5.718, 0.02, 5.626], [2.946, 6.941, 5.276], [3.405, 3.006, 19.8], [8.198, 9.435, 19.562], [6.4, 9.35, 23.128], [8.204, 2.746, 21.194], [4.659, 8.179, 21.119], [6.398, 4.103, 23.129], [1.138, 2.712, 20.987], [8.151, 3.777, 24.94], [8.15, 9.028, 24.94], [4.648, 5.217, 23.422], [1.933, 5.716, 16.31], [1.072, 0.206, 21.248], [9.918, 1.579, 20.78], [9.899, 9.351, 23.124], [1.157, 1.335, 24.887], [8.149, 10.466, 23.414], [1.01, 4.2, 19.624], [2.76, 1.399, 20.8], [8.092, 4.191, 19.747], [9.902, 1.376, 22.933], [4.651, 1.335, 24.887], [2.896, 4.104, 23.13], [9.055, 8.275, 12.944], [9.885, 0.218, 19.274], [4.65, 10.465, 23.415], [4.691, 0.5, 21.17], [1.147, 3.775, 24.947], [9.737, 8.204, 19.116], [6.475, 1.251, 15.287], [6.399, 6.627, 22.938], [2.899, 7.881, 24.519], [8.151, 5.469, 21.305], [2.898, 2.628, 24.514], [4.631, 4.548, 19.323], [9.9, 2.63, 24.515], [3.613, 7.895, 16.074], [0.97, 9.407, 19.133], [1.145, 9.028, 24.941], [1.149, 5.215, 23.422], [9.944, 6.889, 20.758], [8.188, 7.999, 21.077], [2.902, 1.381, 22.927], [8.172, 0.198, 21.264], [2.962, 6.95, 20.825], [4.645, 3.775, 24.943], [6.424, 6.959, 20.776], [4.784, 9.577, 19.477], [9.902, 4.1, 23.128], [8.142, 1.338, 24.884], [1.131, 5.519, 21.314], [1.155, 6.587, 24.891], [1.148, 10.467, 23.414], [1.268, 8.036, 20.682], [2.904, 6.631, 22.935], [2.898, 9.355, 23.132], [9.899, 6.627, 22.937], [8.151, 6.587, 24.893], [9.776, 3.02, 19.309], [6.547, 1.596, 20.901], [6.397, 1.377, 22.928], [4.65, 9.024, 24.94], [6.4, 7.879, 24.519], [2.844, 10.391, 19.405], [6.56, 0.38, 19.317], [9.9, 7.883, 24.516], [3.772, 7.846, 18.885], [6.457, 8.367, 19.258], [6.397, 2.63, 24.512], [8.151, 5.217, 23.42], [4.649, 6.584, 24.897], [5.014, 0.083, 17.487], [6.105, 3.222, 19.885], [3.71, 8.137, 14.056], [10.199, 4.165, 15.72], [4.619, 5.533, 21.139], [0.386, 4.492, 12.33], [7.904, 10.0, 17.309], [4.168, 6.47, 14.008], [1.371, 3.965, 15.98], [5.209, 8.956, 13.991], [9.847, 5.459, 19.357], [5.325, 2.388, 14.301], [3.042, 6.857, 17.416], [6.958, 6.558, 13.312], [1.548, 3.574, 17.748], [9.697, 7.916, 15.723], [6.55, 5.588, 19.277], [4.054, 1.398, 13.748], [2.287, 9.527, 14.578], [1.756, 2.036, 15.662], [1.495, 7.757, 17.872], [10.194, 0.187, 14.93], [1.306, 0.284, 15.491], [2.626, 5.615, 19.275], [1.171, 10.199, 17.154], [2.146, 4.095, 14.225], [7.211, 2.325, 17.704], [4.354, 5.523, 17.539], [6.661, 0.766, 17.133]]}, "structure_after_r2SCAN": {"cell_angstrom": [10.5, 10.5, 30.0], "elements": "O Si O Si O O O O O O Si O Si O O O O Si O Si O O O Si O O Si O O O O Si Si Si O O Si O Si O O O O O O O Si Si Si O Si O Si Si O Si O O O O Si O Si Si O O O O O O Si O O Hf O O O O O O O Hf O O Hf O O Hf Hf Hf Hf O O O O O Hf O O O O O Hf O Hf Hf Hf O Hf O Hf Hf O O O Hf O Hf Hf O O O O Hf O O O O O O Hf O O Hf O O Hf O O Hf Hf O O O W O O O O O W O O W W Rb O Rb O O O O O O W O O O O O W", "tags": "100011000101101101011011100110011111000111001110001001111000010000000100112112122211122211122211212112212121122112112112212212222112221121122211111111111111111111111111111", "positions_angstrom": [[1.48, 3.806, 9.492], [8.499, 0.38, 6.276], [6.005, 5.307, 7.868], [9.253, 5.872, 6.811], [6.962, 1.602, 12.01], [6.651, 3.599, 10.054], [2.183, 1.842, 8.057], [8.112, 10.235, 7.719], [0.698, 2.908, 6.136], [6.279, 8.866, 8.927], [9.8, 2.844, 6.983], [9.829, 2.517, 11.068], [1.057, 2.248, 9.099], [5.594, 0.103, 7.25], [5.747, 3.619, 12.746], [8.549, 10.176, 10.882], [1.512, 9.627, 7.725], [6.268, 8.145, 10.352], [10.091, 1.973, 8.32], [9.054, 6.855, 9.749], [4.225, 4.135, 9.41], [7.318, 10.379, 5.264], [6.558, 0.864, 9.675], [2.845, 4.409, 10.208], [6.233, 9.392, 11.444], [7.854, 5.862, 5.978], [1.434, 7.113, 5.962], [0.161, 10.296, 12.033], [2.844, 8.443, 9.666], [1.994, 0.681, 5.696], [9.397, 4.352, 7.35], [9.56, 9.101, 11.668], [0.411, 1.326, 11.622], [1.66, 3.64, 12.773], [9.47, 5.324, 10.233], [4.973, 7.242, 10.711], [5.011, 2.874, 6.061], [5.503, 6.865, 5.761], [4.252, 7.87, 5.768], [7.532, 7.112, 10.361], [2.963, 8.131, 12.221], [1.349, 1.251, 10.318], [9.069, 6.907, 8.074], [4.816, 9.271, 5.053], [9.962, 8.034, 10.417], [2.674, 5.998, 10.495], [6.875, 3.222, 11.632], [2.5, 8.381, 8.117], [2.096, 2.129, 6.452], [8.59, 2.023, 6.254], [3.349, 7.431, 10.813], [5.71, 4.23, 5.48], [5.738, 3.947, 8.744], [9.625, 4.146, 11.358], [4.614, 3.275, 15.359], [7.081, 0.246, 11.095], [2.854, 3.715, 11.683], [1.685, 7.072, 7.581], [0.053, 6.23, 5.843], [9.991, 10.393, 5.97], [1.025, 9.971, 6.195], [8.164, 4.089, 12.106], [6.66, 10.376, 8.431], [6.28, 5.552, 6.267], [3.852, 8.416, 7.235], [5.303, 1.534, 5.179], [3.381, 3.003, 6.027], [5.571, 2.79, 7.606], [1.128, 8.597, 5.367], [1.146, 2.077, 12.88], [5.718, 0.02, 5.626], [2.946, 6.941, 5.276], [3.642, 3.265, 19.761], [8.197, 9.808, 19.4], [6.411, 9.749, 22.988], [8.206, 3.119, 21.083], [4.652, 8.524, 21.003], [6.408, 4.502, 22.99], [1.183, 3.071, 20.768], [8.161, 4.176, 24.8], [8.161, 9.427, 24.801], [4.659, 5.616, 23.283], [1.937, 5.893, 16.256], [1.068, 0.58, 21.127], [9.929, 1.948, 20.638], [9.91, 9.75, 22.985], [1.167, 1.734, 24.748], [8.159, 10.865, 23.275], [0.976, 4.586, 19.477], [2.795, 1.735, 20.665], [8.117, 4.577, 19.663], [9.913, 1.775, 22.794], [4.661, 1.734, 24.747], [2.907, 4.503, 22.99], [9.042, 8.332, 12.925], [9.914, 0.583, 19.137], [4.661, 10.864, 23.276], [4.719, 0.82, 21.046], [1.158, 4.174, 24.808], [9.743, 8.57, 18.991], [6.372, 1.111, 14.993], [6.41, 7.026, 22.798], [2.909, 8.28, 24.38], [8.18, 5.877, 21.189], [2.909, 3.027, 24.375], [4.718, 4.863, 19.194], [9.91, 3.029, 24.376], [3.547, 8.152, 15.996], [0.977, 9.745, 18.996], [1.155, 9.427, 24.802], [1.16, 5.614, 23.282], [9.952, 7.282, 20.631], [8.198, 8.395, 20.942], [2.912, 1.78, 22.788], [8.159, 0.594, 21.097], [2.978, 7.278, 20.682], [4.656, 4.174, 24.804], [6.432, 7.342, 20.659], [4.772, 9.891, 19.342], [9.913, 4.499, 22.989], [8.153, 1.737, 24.745], [1.132, 5.886, 21.17], [1.166, 6.986, 24.752], [1.159, 10.866, 23.275], [1.293, 8.392, 20.552], [2.914, 7.03, 22.796], [2.908, 9.754, 22.993], [9.909, 7.026, 22.798], [8.162, 6.986, 24.753], [9.75, 3.392, 19.164], [6.546, 1.945, 20.72], [6.408, 1.776, 22.789], [4.661, 9.424, 24.801], [6.411, 8.278, 24.38], [2.841, 10.724, 19.27], [6.534, 0.731, 19.124], [9.91, 8.282, 24.377], [3.789, 8.113, 18.776], [6.461, 8.716, 19.145], [6.408, 3.029, 24.373], [8.162, 5.616, 23.28], [4.66, 6.983, 24.757], [4.957, 0.154, 17.322], [6.258, 3.548, 19.587], [3.672, 8.271, 13.996], [10.249, 4.255, 15.732], [4.645, 5.876, 21.008], [0.364, 4.537, 12.317], [7.925, 10.219, 17.193], [4.139, 6.608, 14.028], [1.429, 4.11, 15.952], [5.167, 9.079, 13.885], [9.856, 5.854, 19.218], [5.248, 2.333, 14.088], [3.014, 7.087, 17.337], [6.912, 6.615, 13.371], [1.658, 3.751, 17.724], [9.67, 8.116, 15.71], [6.577, 5.969, 19.172], [3.928, 1.43, 13.5], [2.205, 9.678, 14.416], [1.797, 2.187, 15.638], [1.481, 7.962, 17.824], [10.146, 0.427, 14.801], [1.27, 0.469, 15.326], [2.659, 5.878, 19.151], [1.132, 10.348, 16.98], [2.149, 4.219, 14.18], [6.973, 2.501, 17.245], [4.389, 5.798, 17.408], [6.576, 0.863, 16.881]]}, "run_times": ["melt and quench of 2 cells with the learned potential PET-MAD, 64 runs (171 atoms): 2,789 to 5,677 s each on 4 vCPUs (AMD EPYC, Intel Xeon).", "r²SCAN relaxation, 128 runs (171 atoms): 146 to 1,477 s each on 16 vCPUs (AMD EPYC, Intel Xeon).", "HSE06 single point, 4 runs (171 atoms): 483 to 1,180 s each on 16 vCPUs (AMD EPYC, Intel Xeon)."]}